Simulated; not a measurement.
{"formula": "Rb2HgTe2", "space_group": "Ibam", "property": "effective masses", "method": {"name": "r²SCAN+rVV10 without spin–orbit coupling or phonons, as the bare bands' conductivity masses, averaged over each edge's carriers at 300 K", "program": "The DFT code and BoltzTraP2 26.3.1", "known_error": "In our tests against HSE06 with spin–orbit coupling, r²SCAN's mean masses were 8% off for the electrons of 12 semiconductors and 13% off for the holes of nine, which were mostly too light."}, "notes": ["A carrier's mass is the harmonic mean over directions.", "The distance to the next band is the least at one k-point, among the states within 0.1 eV of the edge.", "Spin–orbit coupling on its heavy atoms can change the masses markedly.", "Coordinates of k are in the reciprocal axes of the conventional cell.", "The remaining notes are on the crystal's structure and ground state.", "The gap in r²SCAN+rVV10 is typically 20 to 30% too narrow, by our tests.", "With spin–orbit coupling a gap in r²SCAN+rVV10 is usually too narrow, so it needn't be nearer the real one than the gap without."], "values": {"electron_mass_mₑ": 1.0, "electron_masses_by_direction_mₑ": {"along b": 0.71, "along a": 1.1, "along c": 1.8}, "electron_density_of_states_mass_mₑ": 1.2, "effective_density_of_conduction_states_at_300_K_per_cm3": 3.2e+19, "conduction_bottom_at": "zone-boundary point k = (0, 1, 0)", "distance_to_the_next_conduction_band_eV": 0.71, "hole_mass_mₑ": 1.5, "hole_masses_by_direction_mₑ": {"along a": 0.96, "along b": 1.9, "along c": 2.2}, "hole_density_of_states_mass_mₑ": 1.8, "effective_density_of_valence_states_at_300_K_per_cm3": 5.9e+19, "valence_top_at": "Γ", "distance_to_the_next_valence_band_eV": 0.01}, "structure": {"cell": {"a": 7.546, "b": 14.697, "c": 7.384}, "sites": [["Rb", "8j", 0.1886, 0.3602, 0], ["Hg", "4a", 0, 0, 0.25], ["Te", "8j", 0.2011, 0.1102, 0]], "relaxed_in": "r²SCAN+rVV10", "starting_structure": "a calculated one, made by putting other elements into a structure from the Materials Project or the Crystallography Open Database and relaxing it with the learned potential PET-OMat"}, "ground_state": {"method": "r²SCAN+rVV10", "program": "dft", "energy_above_hull_meV_per_atom": 0, "magnetic_order": "none"}, "run_times": {"this_property": ["r²SCAN+rVV10 single point with band energies (10 atoms, 3×3×3 k-mesh, bands at 30 k-points): 25 s on 4 vCPUs (AMD EPYC).", "r²SCAN+rVV10 single point with band energies, 5 runs (10 atoms, 3×3×3 k-mesh): from 10 s (bands at 181 k-points) to 46 s (bands at 320 k-points) on 16 vCPUs, summing to 1.9 min.", "BoltzTraP2, band interpolation and Boltzmann transport (10 atoms, 5 bands, 488 irreducible k-points): 9 s on 4 vCPUs (Intel Xeon).", "Together these used 33 vCPU-minutes."]}}